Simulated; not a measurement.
{"formula": "C5H8Cu2N4", "space_group": "Pna2_1", "property": "spin–orbit splittings at the band edges", "method": {"name": "r²SCAN with spin–orbit coupling", "program": "dft", "known_error": "In our tests on 11 semiconductors with no atom heavier than tellurium, r²SCAN's split-off energies were typically 5% under the measured ones (in Carrier and Wei, arXiv:cond-mat/0403409), while its gaps are usually too narrow, and its spin splittings have had only one test against measurement (Sakano et al., arXiv:1205.3005)."}, "notes": ["The bands, and so the gap, were made self-consistent with spin–orbit coupling, with no atom moved.", "Coordinates of k are in the reciprocal axes of the conventional cell.", "The remaining notes are on the crystal's structure and ground state.", "The gap in r²SCAN+rVV10 is typically 20 to 30% too narrow, by our tests."], "caution": "The crystal's structure or ground state is in some doubt; see the notes after the results.", "structure": {"cell": {"a": 13.246, "b": 7.138, "c": 8.175}, "sites": [["Cu", "4a", 0.0589, 0.1521, 0], ["Cu", "4a", 0.0731, 0.6446, 0.3868], ["C", "4a", 0.0095, 0.4294, 0.0723], ["C", "4a", 0.0176, 0.9125, 0.3065], ["C", "4a", 0.1676, 0.6976, 0.8579], ["C", "4a", 0.1818, 0.1865, 0.538], ["C", "4a", 0.2119, 0.6681, 0.4284], ["N", "4a", 0.037, 1.004, 0.1917], ["N", "4a", 0.0393, 0.5104, 0.1873], ["N", "4a", 0.202, 0.1737, 0.9602], ["N", "4a", 0.2106, 0.7432, 0.0211], ["H", "4a", 0.0899, 0.746, 0.853], ["H", "4a", 0.1387, 0.253, 0.4405], ["H", "4a", 0.1539, 0.2304, 0.6568], ["H", "4a", 0.1704, 0.5464, 0.8416], ["H", "4a", 0.177, 0.0349, 0.5261], ["H", "4a", 0.1672, 0.6801, 0.11], ["H", "4a", 0.2129, 0.7674, 0.7652], ["H", "4a", 0.2041, 0.8852, 0.0389]], "relaxed_in": "r²SCAN+rVV10", "starting_structure": "a measured one from the Crystallography Open Database"}, "values": {"r²SCAN_gap_without_the_coupling_eV": 2.43, "r²SCAN_gap_with_the_coupling_eV": 2.42, "valence_top_at": "near k = (0, 0, 0.42)", "conduction_bottom_at": "Γ", "valence_spin_splitting_meV": 0, "conduction_spin_splitting_meV": 0, "conduction_spin_splitting_coefficient_α_eV_Å": "under 0.05"}, "ground_state": {"method": "r²SCAN+rVV10", "program": "dft", "energy_above_hull_meV_per_atom": 208, "magnetic_order": "none"}, "notes_on_the_results": {"notes": ["Without the coupling, neither edge is a threefold level that lies clear of the other bands, so no split-off energy is given.", "Spins at the valence edge: the band's two branches lie within 1 meV of each other. The edge lies 0.064 Å⁻¹ from the zone-boundary point k = (0, 0, 0.5), where time reversal makes them meet, and 12 meV higher than the band there. That is more than the splitting, so the edge has been moved by something else, and no linear coefficient describes it.", "Spins at the conduction edge: the band's two branches lie within 1 meV of each other. Near Γ they have no splitting that is linear in k, or one with a coefficient under 0.05 eV Å.", "The remaining notes are on the crystal's structure and ground state.", "Its volume ends 6% smaller than in the measured structure from which it began."]}, "run_times": {"this_property": ["r²SCAN single point, 2 runs (76 atoms): 14 s (18 k-points) and 36 s (48 k-points) on 16 vCPUs (AMD EPYC).", "r²SCAN single point with band energies, 3 runs (76 atoms, 18 k-points): from 17 s (bands at 9 k-points) to 51 s (bands at 61 k-points) on 16 vCPUs (AMD EPYC), summing to 98 s.", "r²SCAN+SOC single point with band energies (76 atoms, 18 k-points, with a search for the band edges over many further k-points): 6.3 min on 16 vCPUs (AMD EPYC).", "Together these used 2.3 vCPU-hours."]}}